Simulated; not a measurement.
{"formula": "Sr2Zn4Ga", "space_group": "P2_1/m", "property": "relaxed structure and formation energy", "method": {"name": "r²SCAN", "program": "dft", "known_error": "On alloys and other crystals with few anions or none in our tests, it missed measured formation enthalpies by 0.05 eV per atom and volumes by 1.5% on average. Its competing phases and elements may have used any of our builds. Put on one zero, their energies agreed within 0.13 meV per atom in nine of ten, but about one magnetic run in fifty ended in another state."}, "notes": ["A learned potential took the relaxation's first steps, and DFT finished it. No distortion of lower symmetry was looked for, except any that an order of spins or orbitals brings, so the crystal may be unstable against one.", "The hull is built from a list of measured and predicted phases of these elements, in the same method. Most of those were relaxed by a learned potential and then loosely by DFT, which in a few left the potential's cell as it was.", "The states at the Fermi level are averaged over about 0.1 eV.", "A label such as Sr1 counts that element's sites, in the structure's order.", "The formation energy is relative to fcc Sr (ferromagnetic in r²SCAN, unlike the real metal; the moments lower that metal by about 8 meV per Sr atom), hcp Zn and α-Ga.", "Our list of phases has no other structure of this formula, so none was compared."], "values": {"formation_energy_eV_per_atom": -0.28, "energy_above_hull_meV_per_atom": 48, "cohesive_energy_eV_per_atom": 2.04, "band_gap_eV": 0.0, "states_at_fermi_level_per_eV_per_atom": 0.43, "unenhanced_sommerfeld_coefficient_mJ_per_K2_per_mol_of_atoms": 1.02, "density_g_per_cm3": 5.37, "volume_Å3_per_atom": 22.37, "magnetic_order": "none", "dimensions_of_bonding": 3, "is_polar": false, "nearest_neighbours_Å": {"Zn–Ga": 2.55, "Zn–Zn": 2.56, "Sr–Zn": 3.12}, "neighbours": {"Sr1": "11 Zn at 3.20 to 3.47 Å, 3 Ga (1 at 3.25 and 2 at 3.63 Å) and 1 Sr at 3.74 Å", "Sr2": "9 Zn at 3.12 to 3.58 Å, 4 Ga (1 at 3.36, 1 at 3.59 and 2 at 3.66 Å) and 1 Sr at 3.74 Å", "Zn1": "1 Ga at 2.55 Å, 2 Zn at 2.56 Å and 5 Sr at 3.12 to 3.25 Å", "Zn2": "4 Zn (2 at 2.68 and 2 at 2.71 Å), 1 Ga at 2.82 Å and 5 Sr (3 at 3.27, 1 at 3.43 and 1 at 3.47 Å)", "Zn3": "4 Zn at 2.56 to 2.71 Å, 1 Ga at 2.69 Å and 5 Sr at 3.20 to 3.58 Å [1 more Zn at 3.51 Å]", "Ga": "4 Zn (1 at 2.55, 2 at 2.69 and 1 at 2.82 Å) and 7 Sr at 3.25 to 3.66 Å"}, "lowest_mixture_of_other_formulas": [{"formula": "Sr2Zn3Ga", "space_group": "Cm", "share_of_atoms": 0.571, "formation_energy_eV_per_atom": -0.337, "structure_is_by_analogy": true}, {"formula": "SrZn5", "space_group": "Pnma", "share_of_atoms": 0.286, "formation_energy_eV_per_atom": -0.26, "structure_is_from": "the Materials Project"}, {"formula": "SrZnGa", "space_group": "Imm2", "share_of_atoms": 0.143, "formation_energy_eV_per_atom": -0.426, "structure_is_from": "OQMD"}], "energy_above_that_mixture_meV_per_atom": 48}, "structure": {"cell": {"a": 6.103, "b": 6.132, "c": 8.706, "beta": 106.02}, "sites": [["Sr", "2e", 0.1196, 0.25, 0.4019], ["Sr", "2e", 0.751, 0.25, 0.9796], ["Zn", "2e", 0.3011, 0.25, 0.0849], ["Zn", "2e", 0.6916, 0.25, 0.5946], ["Zn", "4f", 0.424, 0.5364, 0.6896], ["Ga", "2e", 0.1509, 0.25, 0.7807]], "relaxed_in": "r²SCAN", "before_relaxation": {"source": "a calculated one from the Alexandria database", "space_group": "P2_1/m", "cell": {"a": 6.15, "b": 6.187, "c": 8.825, "beta": 105.65}, "sites": [["Sr", "2e", 0.1207, 0.25, 0.4036], ["Sr", "2e", 0.747, 0.25, 0.9798], ["Zn", "2e", 0.2937, 0.25, 0.0867], ["Zn", "2e", 0.6933, 0.25, 0.5952], ["Zn", "4f", 0.4214, 0.5348, 0.6905], ["Ga", "2e", 0.1438, 0.25, 0.7811]]}}, "notes_on_the_results": {"notes": ["No lower state came from starting with parallel spins."]}, "run_times": {"relaxation_and_ground_state": ["The learned potential PET-MAD, first guess at the structure, which DFT may not use (14 atoms): 10 s on 4 vCPUs (AMD EPYC).", "r²SCAN single point, 2 runs (14 atoms): 17 s (96 k-points, light settings) and 25 s (36 k-points, spin-polarised) on 4 vCPUs (Intel Xeon).", "r²SCAN single point, 3 runs (14 atoms): from 13 s to 21 s (both of those: 96 k-points, spin-polarised, light settings) on 16 vCPUs (Intel Xeon), summing to 52 s.", "r²SCAN relaxation, 2 runs (14 atoms): 22 s (120 k-points, 6 steps) and 30 s (280 k-points, 4 steps) on 16 vCPUs (Intel Xeon).", "r²SCAN single point with band energies (14 atoms, 160 k-points, bands at 218 k-points): 21 s on 16 vCPUs (Intel Xeon).", "Together these used 37 vCPU-minutes."]}}